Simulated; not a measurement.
{"formula": "AsI3", "space_group": "R-3", "property": "refractive index and optical absorption", "method": {"name": "r²SCAN with spin–orbit coupling, by independent particles, with the shift that would give HSE06's gap without the coupling, and without excitons, local fields or phonons", "program": "dft", "known_error": "In our tests it missed 15 measured gaps of compounds of Tl, Pb or Bi by 0.4 eV on average, mostly too low, and eight refractive indices were 4% too high."}, "notes": ["Each transition is smeared by 0.1 eV, which limits how well an onset is placed.", "Local fields, which are strong in a molecule or a molecular ion, would lower the index most along its bonds, and can halve the birefringence.", "The onsets rest on HSE06's gap, which is too narrow in such crystals, and leave out excitons, which lower a real edge and so take back much of that error, or reverse it. In our two tests, that gap lay 0.3 and 0.4 eV above the measured edge of absorption.", "The remaining notes are on the crystal's structure and ground state.", "In a crystal of molecules, the gap in r²SCAN+rVV10 was typically 35 to 45% narrower than by G₀W₀ in our tests.", "With spin–orbit coupling a gap in r²SCAN+rVV10 is usually too narrow, so it needn't be nearer the real one than the gap without."], "structure": {"cell": {"a": 7.156, "c": 20.42}, "sites": [["As", "6c", 0, 0, 0.1825], ["I", "18f", 0.0055, 0.325, 0.7495]], "relaxed_in": "r²SCAN+rVV10", "starting_structure": "a measured one from the Crystallography Open Database"}, "values": {"refractive_index_at_long_wavelengths": 2.82, "electronic_permittivity": 7.93, "refractive_index_at_589_nm": 3.31, "refractive_index_at_589_nm_by_polarisation": {"across c": 3.39, "along c": 3.13}, "birefringence_at_long_wavelengths": 0.15, "birefringence_at_589_nm": 0.265, "abbe_number": null, "onset_of_direct_absorption_at_1_per_μm_eV": 2.65, "onset_above_band_gap_eV": 0.16, "onset_of_direct_absorption_at_10_per_μm_eV": 2.7, "direct_absorption_at_589_nm_per_μm": 0, "efficiency_of_an_ideal_solar_cell_0.5_μm_thick_by_direct_absorption_percent": 9.1}, "measured": ["Measured: electronic permittivity 3.9 (along c).", "Measured: electronic permittivity 4.8 (in the basal plane).", "Measured: refractive index 2.59 (at 589 nm, greatest principal value).", "Measured: refractive index 2.59 (D0_5 type, single crystal, in the basal plane).", "Measured: refractive index 2.23 (hexagonal, at 589 nm, along c, approximate).", "Measured: refractive index 2.59 (hexagonal, at 589 nm, in the basal plane, approximate).", "Measured: refractive index 2.23 (D0_5 type, single crystal, along c)."], "ground_state": {"method": "r²SCAN+rVV10", "program": "dft", "energy_above_hull_meV_per_atom": 0, "magnetic_order": "none"}, "notes_on_the_results": {"notes": ["Every transition is moved up by 0.48 eV, which without the coupling would make the least direct gap 2.88 eV, as in HSE06. The coupling narrows r²SCAN's least direct gap by 0.24 eV, to 2.16 eV, which the shift makes 2.65 eV. It narrows r²SCAN's band gap by 0.34 eV, and the same change turns the 2.83 eV in HSE06 into 2.49 eV.", "Up to 10 eV, the mean ε₂, smoothed by 0.1 eV, has peaks of 15 at 3.1 eV and 15 at 4.0 eV.", "The mean index rises by 0.7753 from 656 to 486 nm, for an Abbe number of 3.0, which doesn't count, since the crystal absorbs at or near those wavelengths.", "Sunlight (AM1.5G) offers 6.4 mA/cm² above the band gap of 2.49 eV, of which a film 500 nm thick on a mirror, with no reflection at its front, absorbs 4.5 by direct transitions. With only the radiative loss of a perfect absorber with that gap, a film's efficiency would be 9.1%.", "Without the coupling, by the same functional and shift, absorption would reach 1 per μm at 2.88 eV, which is 0.05 eV above its band gap of 2.83 eV; the index at 589 nm would be 3.21; the Abbe number would be 4.4; a film's efficiency would be 5.9%.", "The remaining notes are on the crystal's structure and ground state.", "Its volume ends 6% smaller than in the measured structure from which it began. The calculation leaves out thermal and zero-point expansion."]}, "run_times": {"this_property": ["r²SCAN single point, 2 runs (8 atoms): 5 s (50 k-points) and 8 s (162 k-points) on 4 vCPUs (AMD EPYC).", "r²SCAN single point with band energies, 3 runs (8 atoms, 50 k-points): from 8 s (bands at 38 k-points) to 19 s (bands at 85 k-points) on 4 vCPUs (AMD EPYC), summing to 37 s.", "HSE06 single point with band energies (8 atoms, 50 k-points, bands at 5 k-points): 25 s on 16 vCPUs (AMD EPYC).", "r²SCAN+SOC single point with band energies (8 atoms, 50 k-points, with a search for the band edges over many further k-points): 10 s on 16 vCPUs (AMD EPYC).", "r²SCAN+SOC single point with independent-particle optics (8 atoms, 4×4×4 k-mesh, 12×12×12 k-mesh for the optics, 236 bands): 6.4 min on 16 vCPUs (AMD EPYC).", "r²SCAN single point with independent-particle optics (8 atoms, 4×4×4 k-mesh, 12×12×12 k-mesh for the optics, 118 bands): 42 s on 16 vCPUs (AMD EPYC).", "r²SCAN single point with independent-particle optics (8 atoms, 4×4×4 k-mesh, 118 bands, k·p interpolation between the k-points): 41 s on 4 vCPUs (AMD EPYC).", "Together these used 2.1 vCPU-hours."]}}